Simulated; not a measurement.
{"material": "amorphous SiO₂/largely crystalline HfO₂ with an oxide layer of 75% Mg and 25% Sr", "family": "dipole layers between amorphous silica and largely crystalline hafnia", "design": {"dopant": "Sr", "codopant": "Mg", "share": 75}, "added_cations_1e14_per_cm2": {"Mg": 5.44, "Sr": 1.81}, "method": "Learned potentials made this structure. NEP89 quenched the two films, and PET-MAD relaxed them, and then, with every mass set to 25 u, melted the middle of the stack at 5000 K, held it at 3200 K for 4.5 ps, cooled it to 1400 K in 9 ps and then to 100 K, and relaxed it. r²SCAN at 500 eV (PAW, Γ point, dipole correction) then relaxed it for up to 12 steps, towards 0.12 eV/Å. Atoms tagged 0 stayed where the potentials put them, and those tagged 2 moved as one body. The undoped stacks' and crystalline oxides' values were calculated beforehand in the DFT code, with the same PAW files. A threshold shift is the vacuum step of a blank, which is the same stack with a layer of HfO₂, less this stack's.", "check_against_measurements": "This method missed its check: for six elements, differences between mean shifts were 0.32 V off, where 0.25 was allowed and predicting no change gives 0.44. That supports a large change's direction, and not its size. The other quantities are unchecked. Measured with Sr alone, in other stacks: the most negative of five caps of unknown dose (Kirsch et al., Applied Physics Letters, 2008), whose shifts were 0.25 to 0.6 V in size (Sivasubramani et al., VLSI Symposium 2007).", "limits": "There is no silicon channel, gate metal or fixed charge, and the layer was put at the interface by hand. The potentials have no explicit long-range electrostatics. PET-MAD's energies favour large dipoles more than r²SCAN's do, so it probably exaggerates differences between layers. The slab's free faces can set its gap. The melt's height is fixed by an assumed volume for each oxide, which the added thickness mostly repeats.", "note": "This is one small glass. Its step scatters from glass to glass by 0.6 to 1.2 V, depending on the layer, so only the mean of many is a prediction. A state's shares are as the DFT code divides it among the atoms, and another division would give other shares.", "zero_of_the_shifts": "The blank only adds HfO₂ to HfO₂, which should shift nothing, yet its vacuum step lies 0.26 ± 0.05 V from that of the stack with no layer, for an unknown cause. So the zero of these shifts is unsure by about that much, and those from the blank were mostly more negative than the measured ones.", "threshold_shift_of_all_cells_V": {"mean": -0.595, "standard_error": 0.08, "cells": 128, "mean_from_the_stack_with_no_layer": -0.33}, "r2SCAN": {"vacuum_step_hafnia_less_silica_eV": -0.33, "slab_gap_eV": 3.982, "highest_filled_state_shares": {"O": 0.94, "Si": 0.0, "Hf": 0.03, "Mg": 0.01, "Sr": 0.02}, "lowest_empty_state_shares": {"O": 0.65, "Si": 0.21, "Hf": 0.05, "Mg": 0.03, "Sr": 0.05}, "threshold_shift_V": -0.668, "largest_force_left_eV_per_angstrom": 0.117, "dopants": {"Mg": {"effective_coordination_number": 4.63, "oxygen_bond_angstrom": 2.049, "share_of_its_oxygens_on_Si": 0.48, "share_of_its_oxygens_on_Hf": 0.59}, "Sr": {"effective_coordination_number": 4.41, "oxygen_bond_angstrom": 2.472, "share_of_its_oxygens_on_Si": 0.1, "share_of_its_oxygens_on_Hf": 0.9}}, "Si_O_Si_bridges": 43, "oxygens_on_one_Si": 10, "O_O_bonds": 0}, "structure_from_the_learned_potentials": {"cell_angstrom": [10.5, 10.5, 29.0], "elements": "O O Si Si Si Si O Si O O O Si O O O O O O O O Si Si Si Si O O O O O O O Si O O O O O O Si O Si O O O Si Si Si Si O O Si Si Si O O O Si O O O O O O Si Si Si O O O O O O Hf O O O Hf O Hf O O Hf Hf O Hf O O O O Hf O Hf Hf O O O O O O O O O O O O O O O O Hf O O Hf Hf O Hf O O O O Hf Hf Hf O Hf Hf Hf Hf O O O O O O Hf O O O O Hf Hf O O Hf Mg O O O O Sr O O Mg Sr Mg Mg O O Mg Mg", "tags": "0100001111100111010100100100001000100110110110111110111110110001001100001121112222212221222111221122212121111112122221121212122112112221121121211111111111111111", "positions_angstrom": [[1.488, 1.186, 7.251], [3.351, 1.462, 10.056], [5.208, 3.607, 6.595], [2.001, 6.512, 8.816], [0.108, 1.765, 7.945], [2.524, 10.424, 7.025], [8.972, 3.85, 12.045], [5.72, 4.742, 14.329], [1.131, 3.275, 11.175], [5.231, 0.073, 12.671], [8.899, 0.477, 10.723], [10.142, 4.735, 8.245], [2.964, 9.984, 8.544], [8.618, 8.62, 11.578], [6.527, 9.637, 10.676], [7.006, 2.063, 12.117], [0.076, 7.246, 5.451], [5.112, 6.315, 14.349], [6.92, 10.474, 6.463], [6.012, 1.581, 14.532], [5.449, 0.636, 6.797], [6.545, 5.991, 6.736], [4.152, 7.204, 13.4], [3.738, 6.014, 6.46], [5.057, 3.62, 8.211], [4.393, 3.852, 14.315], [7.717, 6.801, 5.98], [5.443, 2.107, 6.118], [2.614, 6.814, 5.627], [1.752, 9.341, 6.093], [2.216, 7.115, 10.288], [5.653, 4.68, 9.274], [9.348, 0.839, 7.436], [1.266, 7.563, 7.82], [5.114, 7.879, 12.272], [9.539, 5.99, 7.424], [3.376, 6.123, 8.045], [4.068, 9.517, 10.602], [10.309, 4.272, 11.15], [9.103, 8.836, 6.566], [5.313, 9.331, 11.655], [0.245, 1.712, 9.512], [10.342, 3.314, 7.465], [0.311, 9.502, 9.808], [7.344, 3.624, 11.743], [9.23, 7.217, 6.38], [2.267, 2.03, 11.236], [6.546, 0.925, 13.176], [4.546, 5.041, 10.359], [9.509, 4.451, 9.724], [0.003, 0.407, 10.443], [4.172, 0.146, 9.422], [1.75, 6.7, 11.846], [6.377, 4.502, 12.794], [0.508, 5.67, 11.767], [1.626, 8.214, 12.373], [8.716, 9.012, 13.213], [7.96, 9.428, 8.66], [1.296, 0.676, 11.51], [7.755, 10.38, 13.489], [6.523, 4.466, 6.169], [3.907, 4.44, 6.032], [3.986, 0.092, 6.277], [8.116, 9.584, 10.322], [1.427, 7.761, 6.203], [8.323, 10.082, 7.234], [3.48, 8.267, 14.366], [3.106, 6.12, 12.622], [5.176, 6.732, 6.27], [1.083, 5.178, 8.856], [6.45, 5.825, 8.387], [5.37, 0.556, 8.417], [7.5, 6.9, 19.538], [9.061, 8.233, 16.685], [7.589, 4.182, 21.726], [5.901, 0.27, 19.762], [7.547, 1.538, 19.349], [8.085, 7.784, 14.072], [7.59, 7.962, 23.105], [0.594, 6.716, 21.524], [4.089, 4.187, 21.736], [5.84, 5.298, 22.01], [4.087, 7.965, 23.111], [9.298, 0.406, 19.878], [5.84, 0.054, 22.018], [0.589, 4.186, 21.736], [9.339, 1.416, 23.498], [9.793, 2.864, 18.869], [2.338, 1.421, 23.506], [4.089, 2.717, 23.129], [5.839, 1.418, 23.496], [9.558, 9.453, 18.225], [7.707, 6.919, 15.849], [7.613, 3.052, 17.692], [2.339, 9.114, 23.542], [2.339, 3.866, 23.549], [2.458, 5.781, 19.874], [2.51, 0.65, 14.418], [9.336, 3.862, 23.547], [0.592, 9.44, 21.726], [4.082, 1.468, 21.543], [5.804, 5.458, 19.868], [2.338, 6.671, 23.489], [4.089, 0.226, 17.775], [7.588, 1.464, 21.54], [0.522, 0.34, 17.847], [10.162, 9.505, 13.709], [3.725, 8.2, 18.014], [9.417, 5.712, 16.095], [5.903, 4.171, 18.123], [7.602, 0.106, 17.782], [4.077, 6.716, 21.525], [1.675, 9.461, 14.219], [0.591, 7.964, 23.11], [5.841, 9.11, 23.537], [2.339, 0.06, 22.023], [7.589, 9.436, 21.719], [2.382, 0.238, 19.881], [2.2, 6.278, 15.935], [4.088, 9.441, 21.726], [5.58, 9.423, 18.047], [0.589, 2.717, 23.13], [4.07, 1.653, 19.222], [9.34, 6.666, 23.478], [0.739, 1.555, 19.428], [9.339, 5.297, 22.01], [2.339, 5.304, 22.014], [4.13, 6.698, 19.347], [9.189, 5.524, 19.829], [5.842, 3.863, 23.548], [1.366, 8.877, 16.03], [8.83, 8.275, 19.579], [5.837, 6.669, 23.476], [0.591, 1.468, 21.543], [7.589, 2.715, 23.126], [0.716, 8.115, 18.383], [5.91, 2.792, 19.646], [9.338, 9.107, 23.536], [7.486, 5.794, 17.838], [9.238, 4.602, 18.015], [9.341, 0.054, 22.019], [4.489, 5.649, 17.627], [7.588, 6.71, 21.522], [0.532, 7.016, 16.596], [2.006, 9.133, 10.576], [0.562, 5.416, 17.953], [6.788, 4.869, 15.504], [6.133, 8.093, 16.575], [6.855, 3.947, 10.24], [2.564, 4.19, 17.089], [2.319, 2.702, 19.048], [4.526, 2.889, 17.56], [0.635, 6.549, 19.596], [7.967, 1.524, 15.846], [3.971, 1.886, 14.117], [2.215, 9.588, 17.902], [3.292, 2.558, 12.334], [5.836, 8.054, 19.496], [3.992, 7.17, 16.242], [4.136, 4.321, 12.099]]}, "structure_after_r2SCAN": {"cell_angstrom": [10.5, 10.5, 29.0], "elements": "O O Si Si Si Si O Si O O O Si O O O O O O O O Si Si Si Si O O O O O O O Si O O O O O O Si O Si O O O Si Si Si Si O O Si Si Si O O O Si O O O O O O Si Si Si O O O O O O Hf O O O Hf O Hf O O Hf Hf O Hf O O O O Hf O Hf Hf O O O O O O O O O O O O O O O O Hf O O Hf Hf O Hf O O O O Hf Hf Hf O Hf Hf Hf Hf O O O O O O Hf O O O O Hf Hf O O Hf Mg O O O O Sr O O Mg Sr Mg Mg O O Mg Mg", "tags": "0100001111100111010100100100001000100110110110111110111110110001001100001121112222212221222111221122212121111112122221121212122112112221121121211111111111111111", "positions_angstrom": [[1.488, 1.186, 7.251], [3.339, 1.466, 10.016], [5.208, 3.607, 6.595], [2.001, 6.512, 8.816], [0.108, 1.765, 7.945], [2.524, 10.424, 7.025], [9.018, 3.811, 12.005], [5.789, 4.706, 14.255], [1.162, 3.282, 11.143], [5.293, 0.078, 12.706], [8.911, 0.472, 10.704], [10.142, 4.735, 8.245], [2.964, 9.984, 8.544], [8.637, 8.584, 11.511], [6.533, 9.665, 10.664], [7.02, 2.058, 12.07], [0.076, 7.246, 5.451], [5.193, 6.282, 14.274], [6.92, 10.474, 6.463], [6.149, 1.603, 14.54], [5.449, 0.636, 6.797], [6.545, 5.991, 6.736], [4.209, 7.181, 13.36], [3.738, 6.014, 6.46], [5.057, 3.62, 8.211], [4.463, 3.832, 14.14], [7.717, 6.801, 5.98], [5.443, 2.107, 6.118], [2.614, 6.814, 5.627], [1.752, 9.341, 6.093], [2.247, 7.11, 10.273], [5.653, 4.68, 9.274], [9.348, 0.839, 7.436], [1.266, 7.563, 7.82], [5.142, 7.884, 12.228], [9.539, 5.99, 7.424], [3.376, 6.123, 8.045], [4.073, 9.555, 10.631], [10.342, 4.272, 11.129], [9.103, 8.836, 6.566], [5.338, 9.356, 11.665], [0.239, 1.719, 9.508], [10.342, 3.314, 7.465], [0.335, 9.508, 9.771], [7.388, 3.611, 11.698], [9.23, 7.217, 6.38], [2.275, 2.02, 11.214], [6.631, 0.931, 13.178], [4.559, 5.034, 10.371], [9.516, 4.465, 9.718], [0.013, 0.401, 10.428], [4.172, 0.146, 9.422], [1.793, 6.693, 11.83], [6.508, 4.53, 12.753], [0.543, 5.67, 11.744], [1.678, 8.208, 12.331], [8.747, 8.981, 13.147], [7.96, 9.428, 8.66], [1.295, 0.674, 11.492], [7.842, 10.378, 13.408], [6.523, 4.466, 6.169], [3.907, 4.44, 6.032], [3.986, 0.092, 6.277], [8.119, 9.585, 10.312], [1.427, 7.761, 6.203], [8.323, 10.082, 7.234], [3.52, 8.232, 14.328], [3.146, 6.107, 12.591], [5.176, 6.732, 6.27], [1.083, 5.178, 8.856], [6.45, 5.825, 8.387], [5.37, 0.556, 8.417], [7.464, 6.904, 19.422], [8.972, 8.271, 16.592], [7.49, 4.197, 21.607], [5.738, 0.24, 19.678], [7.32, 1.482, 19.296], [8.064, 7.771, 13.979], [7.491, 7.978, 22.986], [0.496, 6.732, 21.404], [3.991, 4.203, 21.616], [5.741, 5.314, 21.89], [3.989, 7.981, 22.992], [9.217, 0.6, 19.694], [5.741, 0.07, 21.899], [0.491, 4.202, 21.616], [9.24, 1.432, 23.379], [10.291, 2.984, 17.968], [2.24, 1.437, 23.386], [3.99, 2.733, 23.01], [5.741, 1.434, 23.376], [9.481, 9.491, 18.13], [7.638, 6.951, 15.775], [7.645, 3.053, 17.854], [2.241, 9.129, 23.423], [2.241, 3.882, 23.429], [2.381, 5.822, 19.731], [2.57, 0.634, 14.311], [9.237, 3.878, 23.428], [0.494, 9.456, 21.606], [3.983, 1.484, 21.423], [5.746, 5.465, 19.753], [2.239, 6.687, 23.37], [4.017, 0.252, 17.649], [7.489, 1.48, 21.421], [0.442, 0.347, 17.703], [10.21, 9.426, 13.625], [3.648, 8.217, 17.921], [9.387, 5.754, 15.963], [5.835, 4.187, 18.034], [7.457, 0.098, 17.689], [3.979, 6.732, 21.406], [1.732, 9.454, 14.145], [0.493, 7.979, 22.991], [5.743, 9.125, 23.418], [2.241, 0.075, 21.904], [7.491, 9.452, 21.6], [2.245, 0.258, 19.717], [2.128, 6.276, 15.832], [3.989, 9.456, 21.606], [5.488, 9.426, 17.905], [0.49, 2.732, 23.011], [3.976, 1.668, 19.127], [9.242, 6.682, 23.358], [0.67, 1.614, 19.242], [9.241, 5.313, 21.89], [2.24, 5.319, 21.895], [4.078, 6.719, 19.238], [9.096, 5.458, 19.71], [5.744, 3.879, 23.429], [1.384, 8.921, 15.946], [8.789, 8.306, 19.507], [5.739, 6.685, 23.357], [0.492, 1.484, 21.424], [7.491, 2.73, 23.007], [0.648, 8.232, 18.274], [5.75, 2.792, 19.57], [9.239, 9.123, 23.416], [7.423, 5.839, 17.699], [9.257, 4.666, 17.811], [9.242, 0.069, 21.899], [4.437, 5.668, 17.529], [7.489, 6.726, 21.402], [0.489, 7.095, 16.472], [2.021, 9.138, 10.559], [0.476, 5.65, 17.889], [6.788, 4.758, 15.493], [6.045, 8.102, 16.432], [6.874, 3.935, 10.198], [2.351, 4.238, 17.22], [2.302, 2.761, 19.15], [4.43, 2.933, 17.462], [0.577, 6.7, 19.501], [8.123, 1.644, 15.91], [4.037, 1.871, 14.103], [2.152, 9.635, 17.812], [3.306, 2.514, 12.308], [5.809, 8.054, 19.336], [3.921, 7.158, 16.172], [4.133, 4.276, 12.097]]}, "run_times": ["melt and quench of 2 cells with the learned potential PET-MAD, 64 runs (160 atoms): 2,382 to 5,599 s each on 4 vCPUs (AMD EPYC, Intel Xeon).", "r²SCAN relaxation, 128 runs (160 atoms): 110 to 929 s each on 16 vCPUs (AMD EPYC, Intel Xeon).", "HSE06 single point, 4 runs (160 atoms): 426 to 671 s each on 16 vCPUs (AMD EPYC)."]}